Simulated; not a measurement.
{"formula": "CuInCr4Se8", "space_group": "F-43m", "property": "shifts of the vibrations at Γ with pressure", "method": {"name": "harmonic modes at Γ, from force constants by displacements in r²SCAN, in cells with 1% less and more volume, with the shape and atoms relaxed, in the same magnetic order", "program": "The DFT code, with our own scripts for the modes and their slopes", "known_error": "We haven't tested a magnet's slopes against measurement, but in 14 insulators without moments, half of 62 measured slopes, all under 10 cm⁻¹ per GPa, were met within 0.4."}, "notes": ["A Grüneisen parameter is −d ln ν/d ln V, and a slope is that times the frequency over the bulk modulus, both at zero pressure and 0 K.", "In our tests, two codes' Grüneisen parameters differed by up to 0.15 for lines above 170 cm⁻¹, and mostly by up to 0.4 for those from 90 to 150, and none under 90 was compared. For a line near 90 cm⁻¹ that pressure softens fast, they were −5.9 and −4.4.", "Polar modes are taken at their transverse frequencies.", "The remaining notes are on the crystal's structure and ground state.", "r²SCAN can choose the wrong magnetic order, or give one to a crystal that really has none."], "caution": "The crystal's structure or ground state is in some doubt; see the notes after the results.", "values": {"highest_mode_slope_cm-1_per_GPa": 5.6, "highest_mode_gruneisen_parameter": 1.44, "least_gruneisen_parameter_of_modes_from_50_cm-1": -0.2, "modes": [{"frequency_cm-1": 87, "symmetry": "T2", "allowed_in": "Raman and infrared", "gruneisen_parameter": 0.1, "slope_cm-1_per_GPa": 0.1, "kinetic_energy_and_motion": "In 49%, Se 41%"}, {"frequency_cm-1": 95, "symmetry": "T1", "allowed_in": "neither Raman nor infrared", "gruneisen_parameter": -0.2, "slope_cm-1_per_GPa": -0.2, "kinetic_energy_and_motion": "Se 73%, Cr 27%"}, {"frequency_cm-1": 96, "symmetry": "T2", "allowed_in": "Raman and infrared", "gruneisen_parameter": 1.8, "slope_cm-1_per_GPa": 2.3, "kinetic_energy_and_motion": "Cu 68%, Se 25%"}, {"frequency_cm-1": 140, "symmetry": "T1", "allowed_in": "neither Raman nor infrared", "gruneisen_parameter": 1.2, "slope_cm-1_per_GPa": 2.3, "kinetic_energy_and_motion": "Se 100%"}, {"frequency_cm-1": 147, "symmetry": "E", "allowed_in": "Raman", "gruneisen_parameter": 0.7, "slope_cm-1_per_GPa": 1.3, "kinetic_energy_and_motion": "Se 87%"}, {"frequency_cm-1": 149, "symmetry": "E", "allowed_in": "Raman", "gruneisen_parameter": 0.7, "slope_cm-1_per_GPa": 1.4, "kinetic_energy_and_motion": "Se 89%"}, {"frequency_cm-1": 161, "symmetry": "T2", "allowed_in": "Raman and infrared", "gruneisen_parameter": 2.5, "slope_cm-1_per_GPa": 5.3, "kinetic_energy_and_motion": "Se 71%, Cu 21%; stretches Cu–Se"}, {"frequency_cm-1": 178, "symmetry": "T2", "allowed_in": "Raman and infrared", "gruneisen_parameter": 1.53, "slope_cm-1_per_GPa": 3.6, "kinetic_energy_and_motion": "Se 87%"}, {"frequency_cm-1": 204, "symmetry": "A1", "allowed_in": "Raman", "gruneisen_parameter": 1.36, "slope_cm-1_per_GPa": 3.7, "kinetic_energy_and_motion": "Se 94%"}, {"frequency_cm-1": 228, "symmetry": "T2", "allowed_in": "Raman and infrared", "gruneisen_parameter": 1.79, "slope_cm-1_per_GPa": 5.4, "kinetic_energy_and_motion": "Se 66%, In 29%"}, {"frequency_cm-1": 231, "symmetry": "E", "allowed_in": "Raman", "gruneisen_parameter": 1.79, "slope_cm-1_per_GPa": 5.5, "kinetic_energy_and_motion": "Cr 76%, Se 24%; stretches Cr–Se"}, {"frequency_cm-1": 233, "symmetry": "A1", "allowed_in": "Raman", "gruneisen_parameter": 1.49, "slope_cm-1_per_GPa": 4.6, "kinetic_energy_and_motion": "Se 98%"}, {"frequency_cm-1": 237, "symmetry": "T1", "allowed_in": "neither Raman nor infrared", "gruneisen_parameter": 1.46, "slope_cm-1_per_GPa": 4.6, "kinetic_energy_and_motion": "Cr 73%, Se 27%; stretches Cr–Se"}, {"frequency_cm-1": 262, "symmetry": "T2", "allowed_in": "Raman and infrared", "gruneisen_parameter": 1.4, "slope_cm-1_per_GPa": 4.9, "kinetic_energy_and_motion": "Cr 75%, Se 24%; stretches Cr–Se"}, {"frequency_cm-1": 284, "symmetry": "T2", "allowed_in": "Raman and infrared", "gruneisen_parameter": 1.21, "slope_cm-1_per_GPa": 4.5, "kinetic_energy_and_motion": "Cr 77%, Se 23%; stretches Cr–Se"}, {"frequency_cm-1": 293, "symmetry": "A1", "allowed_in": "Raman", "gruneisen_parameter": 1.44, "slope_cm-1_per_GPa": 5.6, "kinetic_energy_and_motion": "Cr 92%; stretches Cr–Se"}], "bulk_modulus_GPa": 75}, "structure": {"cell": {"a": 10.637}, "sites": [["Cu", "4a", 0, 0, 0], ["In", "4c", 0.25, 0.25, 0.25], ["Cr", "16e", 0.6295, 0.6295, 0.6295], ["Se", "16e", 0.3892, 0.3892, 0.3892], ["Se", "16e", 0.8667, 0.8667, 0.8667]], "relaxed_in": "r²SCAN", "starting_structure": "a calculated one from the Materials Project"}, "ground_state": {"method": "r²SCAN", "program": "dft", "energy_above_hull_meV_per_atom": 0, "magnetic_order": "ferromagnetic"}, "notes_on_the_results": {"notes": ["A separate calculation of its harmonic spectrum, by frozen waves, found no imaginary mode at its own wavevectors.", "The remaining notes are on the crystal's structure and ground state.", "The gap depends on the magnetic order: on the k-points of the final runs in r²SCAN, an order with opposed spins at +7.5 meV per Cr has a gap about 0.6 eV wider than the given order's.", "Calculated moments can open a gap as narrow as this crystal's in one that is really a metal, as r²SCAN's do in TaSe₂, though a real gap may also be wider."]}, "run_times": {"this_property": ["r²SCAN relaxation in a fixed cell, 3 runs (14 atoms, 5×5×5 k-mesh, spin-polarised): from 14 s (1 step) to 22 s (3 steps) on 16 vCPUs (AMD EPYC), summing to 57 s.", "r²SCAN finite-difference Γ-point phonons with their ground state, 3 runs (14 atoms, 5×5×5 k-mesh, spin-polarised): 1.9 to 2.8 min each on 16 vCPUs (AMD EPYC), summing to 7.4 min.", "Together these used 2.2 vCPU-hours."]}}